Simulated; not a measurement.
{"formula": "U2PtSb4", "space_group": "P-4m2", "property": "magnetic ground state among collinear orders", "method": {"name": "r²SCAN+rVV10", "program": "dft", "known_error": "On compounds of Ce, Yb and the actinides in our tests, it told rightly whether a magnet has a net moment or is an antiferromagnet in 29 of 41, and gave moments to 30 of 43 that have no magnetic order. Its competing phases and elements may have used any of our builds. Put on one zero, their energies agreed within 0.13 meV per atom in nine of ten, but about one magnetic run in fifty ended in another state."}, "notes": ["The moments are spins alone, and a site's is that within a sphere whose radius is about 0.4 of its atom's shortest bond.", "A label such as Sb2 counts that element's sites, in the structure's order.", "The values with spin–orbit coupling rest on a further run, with no atom moved and the spins started along c. All the others leave it out. A small change in an actinide's spin doesn't show that the coupling matters little.", "A partly filled 5f shell has several states in r²SCAN, and a calculation can end in one that is up to 0.1 eV per atom above the lowest, with another gap and another ranking of the magnetic orders. In our tests, r²SCAN's volumes for metals with moments on uranium ran from 4% too small to 7% too large.", "The moments on uranium are the spins alone, without the orbital moment, which opposes the spin and is usually as large or larger. The real moments on uranium, and their order, may be quite different, and in many such metals they vanish.", "The fillings of the 5f orbitals in these states weren't compared, so some of the difference between them may not be a coupling of the spins.", "DFT can miss strong correlation in the 5f bands of uranium, so the real states at the Fermi level may be quite different.", "r²SCAN+rVV10 can give a metal moments that are too large, or that the real one lacks, and can choose the wrong order."], "caution": "Some of these results are doubtful; see the notes after them.", "structure": {"cell": {"a": 4.387, "c": 9.375}, "sites": [["U", "2g", 0, 0.5, 0.2369], ["Pt", "1a", 0, 0, 0], ["Sb", "1c", 0.5, 0.5, 0.5], ["Sb", "1d", 0, 0, 0.5], ["Sb", "2g", 0, 0.5, 0.8433]], "relaxed_in": "r²SCAN+rVV10", "starting_structure": "a guess, made by putting other elements into another crystal's structure, and relaxing or resizing it with learned potentials"}, "values": {"magnetic_order": "antiferromagnetic", "kind_of_order_is_decided_in_this_method": true, "net_moment_μB_per_formula_unit": 0.0, "site_moments_μB": {"U": [2.36, -2.36], "Pt": [0.05, -0.05, 0.0], "Sb2": [0.04, -0.04, 0.0]}, "with_spin_orbit": {"sizes_of_spin_moments_μB": {"U": 2.17}}, "without_it_on_the_same_k_points": {"sizes_of_spin_moments_μB": {"U": 2.36}}, "list_of_orders": [{"order": "the ground state's order (spins opposed in half of the U–U pairs at 4.41 Å, half at 5.36 Å and half at 5.84 Å)", "energy_meV_per_magnetic_atom": -50}, {"order": "spins opposed in none of the U–U pairs at 4.41 Å, all at 5.36 Å and all at 5.84 Å", "energy_meV_per_magnetic_atom": -42}, {"order": "spins opposed in all of the U–U pairs at 4.41 Å, half at 5.36 Å and half at 5.84 Å", "energy_meV_per_magnetic_atom": -25}, {"order": "spins opposed in none of the U–U pairs at 4.41 Å, all at 5.36 Å and none at 5.84 Å", "energy_meV_per_magnetic_atom": -24}, {"order": "parallel spins", "energy_meV_per_magnetic_atom": 0}]}, "ground_state": {"method": "r²SCAN+rVV10", "program": "dft", "energy_above_hull_meV_per_atom": 0}, "notes_on_the_results": {"notes": ["By their coarse meshes of k-points, the list's energies can be several meV off.", "Spins are opposed in half of the U–U pairs at 4.39 Å and in half at 5.42 Å.", "This is the lowest state found from eight collinear starts. The list's distances and energies, per U, are from rougher runs with fewer k-points, on the structure relaxed from parallel spins. With the two compared states relaxed and with the full k-points, this state lies 50 meV per U below parallel spins. The list leaves out further states, from −17.9 up."]}}